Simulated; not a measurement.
{"formula": "Ca4Rh", "space_group": "Cmce", "property": "vacancy", "of": {"defect": "Ca vacancy", "site": ["Ca", "8f", 0, 0.1639, 0.7625], "charge": 0}, "method": {"name": "r²SCAN+rVV10 supercell, relaxed in a fixed cell", "program": "dft", "known_error": "In 25 pure metals the vacancy's energy was 0.3 eV from the measured one on average and up to 1.1 eV off; no alloy or metallic compound was checked, and of magnetic compounds only two oxides, whose O vacancies were 0.3 and 0.9 eV too high."}, "notes": ["It is in a supercell of 60 atoms that repeats every 13.1 Å.", "In the compound the chemical potential of Ca is at most its element's, and wherever it is lower, the vacancy costs less by as much.", "An element's sites are numbered in the order in which the structure lists them."], "values": {"formation_energy_with_its_atom_put_in_its_element_eV": 1.76, "the_same_with_no_atom_moved_eV": 1.82, "element_as": "fcc Ca (space group Fm-3m)", "change_of_net_moment_muB": 0.0}, "structure": {"cell": {"a": 7.911, "b": 13.605, "c": 6.525}, "sites": [["Ca", "8e", 0.25, 0.0803, 0.25], ["Ca", "8f", 0, 0.1639, 0.7625], ["Rh", "4a", 0, 0, 0]], "relaxed_in": "r²SCAN+rVV10", "starting_structure": "a calculated one from the Alexandria database"}, "ground_state": {"method": "r²SCAN+rVV10", "program": "dft", "energy_above_hull_meV_per_atom": 37, "magnetic_order": "none"}, "notes_on_the_results": {"notes": ["Of the sites that DFT relaxed, the cheapest is Ca2.", "Relaxing moves the nearest atom, Rh, by 0.20 Å inwards.", "A learned potential (PET-OMat) gave DFT its first guesses, and found no other low minimum by pushing the atoms around this vacancy. Also relaxed: Ca1 from a pushed guess, 0.21 eV higher (its largest move is Rh's 2.69 Å and its shortest new contact is Rh–Rh at 2.59 Å); Ca1 from its first guess, 0.76 eV higher (its largest move is Rh's 0.34 Å). That comparison is only on the relaxation's coarser k-points."]}, "run_times": {"this_property": ["The learned potential PET-OMat, relaxations of a supercell with a vacancy (59 atoms, 2 defect positions): 29 s on 16 vCPUs (AMD EPYC).", "r²SCAN+rVV10 relaxation in a fixed cell, 5 runs (8 k-points): from 46 s (60 atoms, 4 steps) to 3.6 min (59 atoms, 7 steps) on 16 vCPUs, summing to 6.9 min.", "r²SCAN+rVV10 single point, 12 runs: from 12 s (10 atoms, 432 k-points) to 5.0 min (59 atoms, 8 k-points, spin-polarised) on 16 vCPUs, summing to 29 min.", "r²SCAN+rVV10 single point (10 atoms, 48 k-points): 16 s on 4 vCPUs (Intel Xeon).", "Together these used 9.8 vCPU-hours.", "Its runs, timed or not, include those on the perfect crystal, but not any shared ones behind its element's energy."]}}